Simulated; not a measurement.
{"formula": "C10H15N3OS", "space_group": "P-1", "property": "relaxed structure and formation energy", "method": {"name": "r²SCAN+rVV10", "program": "dft", "known_error": "On molecular and organic crystals with hydrogen in our tests, none with a Hubbard U, it put 14 formation energies 0.1 eV per atom below their measured enthalpies, and made volumes 5% too small, on average. Its competing phases and elements may have used any of our builds. Put on one zero, their energies agreed within 0.13 meV per atom in nine of ten, but about one magnetic run in fifty ended in another state."}, "notes": ["The hull is built from a list of measured and predicted phases of these elements, in the same method. Most of those were relaxed by a learned potential and then loosely by DFT, which in a few left the potential's cell as it was.", "The formation energy leaves out zero-point energy, which matters with so much hydrogen, and in our tests those of compounds rich in N–H bonds lay 0.06 to 0.19 eV per atom below their measured enthalpies.", "The cohesive energy is relative to free atoms, and not to free molecules.", "An organic compound can lie far above the hull and still keep, since its bonds change only over high barriers.", "The groups are judged by their atoms' distances, and leave out bonds to metals.", "A label such as C1 counts that element's sites, in the structure's order.", "The formation energy is relative to graphite, H₂ molecules, O₂ molecules, N₂ molecules and orthorhombic S₈.", "Our list of phases has no other structure of this formula, so none was compared.", "In a crystal of molecules, the gap in r²SCAN+rVV10 was typically 35 to 45% narrower than by G₀W₀ in our tests."], "values": {"formation_energy_eV_per_atom": -0.156, "energy_above_hull_meV_per_atom": 161, "cohesive_energy_eV_per_atom": 4.57, "band_gap_eV": 3.31, "gap_is_direct": false, "least_direct_gap_eV": 3.4, "density_g_per_cm3": 1.37, "volume_Å3_per_atom": 9.11, "magnetic_order": "none", "covalent_groups_of_non_metals_per_formula_unit": {"C10H15N3OS": 1}, "dimensions_of_bonding": 0, "is_polar": false, "nearest_neighbours_Å": {"H–N": 1.03, "C–H": 1.09, "C–N": 1.16, "C–O": 1.25, "C–C": 1.4, "C–S": 1.74}, "neighbours": {"C1, C2, C3 and C6": "3 H at 1.09 Å and 1 C at 1.52 Å", "C4": "1 H at 1.10 Å, 1 N at 1.47 Å and 2 C at 1.52 Å", "C5": "1 N at 1.45 Å, 2 C at 1.52 Å and 1 S at 1.84 Å", "C7": "1 N at 1.33 Å, 1 C at 1.41 Å (N–C–C 123°) and 1 S at 1.74 Å", "C8": "3 C (1 at 1.40, 1 at 1.41 and 1 at 1.45 Å)", "C9": "1 N at 1.16 Å and 1 C at 1.40 Å (N–C–C 179°)", "C10": "1 O at 1.25 Å, 1 N at 1.36 Å and 1 C at 1.45 Å", "H1, H2, H3, H4, H5, H6, H7, H8, H9, H10, H11, H12 and H14": "1 C at 1.09 to 1.10 Å", "H13": "1 N at 1.03 Å, facing 1 N at 1.97 Å (N–H···N 165°)", "H15": "1 N at 1.03 Å, facing 1 O at 1.83 Å (N–H···O 163°)", "O": "1 C at 1.25 Å", "N1 and N2": "1 H at 1.03 Å and 2 C at 1.33 to 1.47 Å (C–N–C 123 to 125°)", "N3": "1 C at 1.16 Å", "S": "2 C at 1.74 and 1.84 Å (101° apart)"}, "lowest_mixture_of_other_formulas": [{"formula": "(NH4)2S", "space_group": "Fm-3m", "share_of_atoms": 0.367, "formation_energy_eV_per_atom": -0.377, "structure_is_from": "OQMD"}, {"formula": "C", "share_of_atoms": 0.317}, {"formula": "NH3·H2O", "space_group": "Pbca", "share_of_atoms": 0.233, "formation_energy_eV_per_atom": -0.675}, {"formula": "CH4", "space_group": "I-43m", "share_of_atoms": 0.083, "formation_energy_eV_per_atom": -0.258, "structure_is_from": "the Materials Project"}], "energy_above_that_mixture_meV_per_atom": 161}, "structure": {"cell": {"a": 7.457, "b": 8.141, "c": 9.738, "alpha": 87.57, "beta": 68.09, "gamma": 85.12}, "sites": [["C", "2i", 0.0313, 0.2008, 0.0924], ["C", "2i", 0.0541, 0.3443, 0.6514], ["C", "2i", 0.1911, 0.246, 0.3882], ["C", "2i", 0.1836, 0.7578, 0.8193], ["C", "2i", 0.2172, 0.2418, 0.5361], ["C", "2i", 0.2618, 0.6071, 0.8831], ["C", "2i", 0.3191, 0.0272, 0.7263], ["C", "2i", 0.4283, 0.1588, 0.7295], ["C", "2i", 0.4861, 0.8423, 0.1643], ["C", "2i", 0.4858, 0.2869, 0.6166], ["H", "2i", 0.0536, 0.1818, 0.9766], ["H", "2i", 0.0674, 0.4733, 0.6156], ["H", "2i", 0.0877, 0.0896, 0.134], ["H", "2i", 0.0463, 0.2133, 0.4029], ["H", "2i", 0.0883, 0.6911, 0.3384], ["H", "2i", 0.0673, 0.3322, 0.7593], ["H", "2i", 0.1153, 0.3024, 0.0972], ["H", "2i", 0.2093, 0.3714, 0.3433], ["H", "2i", 0.2066, 0.7328, 0.7039], ["H", "2i", 0.1836, 0.5012, 0.8792], ["H", "2i", 0.2414, 0.6275, 0.9982], ["H", "2i", 0.2985, 0.1623, 0.3092], ["H", "2i", 0.3554, 0.8949, 0.8978], ["H", "2i", 0.4157, 0.5771, 0.8211], ["H", "2i", 0.4256, 0.41, 0.4543], ["O", "2i", 0.3881, 0.6192, 0.3883], ["N", "2i", 0.2974, 0.8975, 0.8173], ["N", "2i", 0.4052, 0.2998, 0.5122], ["N", "2i", 0.4166, 0.8451, 0.0756], ["S", "2i", 0.2148, 0.0235, 0.5938]], "relaxed_in": "r²SCAN+rVV10", "before_relaxation": {"source": "a measured one from the Crystallography Open Database", "space_group": "P-1", "cell": {"a": 7.55, "b": 8.283, "c": 10.088, "alpha": 86.38, "beta": 69.41, "gamma": 85.59}, "sites": [["C", "2i", 0.0143, 0.2022, 0.0942], ["C", "2i", 0.055, 0.3292, 0.659], ["C", "2i", 0.1809, 0.2442, 0.4053], ["C", "2i", 0.1928, 0.7602, 0.8209], ["C", "2i", 0.2133, 0.2374, 0.5467], ["C", "2i", 0.2744, 0.6117, 0.8808], ["C", "2i", 0.3276, 0.0271, 0.7265], ["C", "2i", 0.4328, 0.1575, 0.7283], ["C", "2i", 0.4796, 0.844, 0.1683], ["C", "2i", 0.4836, 0.2873, 0.6199], ["H", "2i", 0.0286, 0.186, 0.9975], ["H", "2i", 0.0553, 0.4425, 0.6321], ["H", "2i", 0.059, 0.1058, 0.1335], ["H", "2i", 0.0588, 0.2055, 0.4192], ["H", "2i", 0.0646, 0.7111, 0.3324], ["H", "2i", 0.0741, 0.3143, 0.7482], ["H", "2i", 0.0867, 0.2911, 0.0979], ["H", "2i", 0.1861, 0.354, 0.3681], ["H", "2i", 0.2038, 0.739, 0.7237], ["H", "2i", 0.2067, 0.519, 0.8786], ["H", "2i", 0.2621, 0.6292, 0.9769], ["H", "2i", 0.2775, 0.1774, 0.3395], ["H", "2i", 0.351, 0.9, 0.877], ["H", "2i", 0.4059, 0.593, 0.8249], ["H", "2i", 0.413, 0.391, 0.476], ["O", "2i", 0.3922, 0.6199, 0.3864], ["N", "2i", 0.3066, 0.8988, 0.8159], ["N", "2i", 0.3956, 0.3018, 0.5233], ["N", "2i", 0.4108, 0.8496, 0.0835], ["S", "2i", 0.224, 0.022, 0.5972]]}}, "measured": ["Measured at 295 K: a = 7.550 Å, b = 8.283 Å, c = 10.088 Å, α = 86.38°, β = 69.41° and γ = 85.59° (Journal of Organic Chemistry, 2008; COD 4023265). The relaxed volume is 7.1% smaller. In the measured cell, the relaxed fractional coordinates put every atom but H within 0.17 Å of its measured place, and every H within 0.32 Å. A measured place of H is often rough, above all where it was found with X-rays, which hardly see H and put it too near the atom that it is bonded to."], "notes_on_the_results": {"notes": ["DFT reaches this structure both by itself and after a learned potential has taken the relaxation's first steps. No distortion of lower symmetry was looked for, except any that an order of spins or orbitals brings, so the crystal may be unstable against one.", "Its volume ends 7% smaller than in the measured structure from which it began. The calculation leaves out thermal and zero-point expansion.", "The strongest bonds, judged by their lengths, form separate C₁₀H₁₅ON₃S groups, and the shortest contact between those is H–O at 1.83 Å. Between atoms other than H it is O–N at 2.83 Å.", "No moments survive from a start with parallel spins.", "The band gap is indirect, from the zone-boundary point k = (0, 0.5, 0) to the zone-boundary point k = (0.5, 0, 0). The least direct gap lies at the zone-boundary point k = (0.5, 0, 0). Here k is in the reciprocal axes of the conventional cell."]}, "run_times": {"relaxation_and_ground_state": ["The learned potential PET-MAD, first guess at the structure, which DFT may not use (60 atoms): 25 s on 4 vCPUs (Intel Xeon).", "r²SCAN+rVV10 single point, 2 runs (60 atoms, 18 k-points, spin-polarised): 13 to 16 s each on 16 vCPUs (AMD EPYC).", "r²SCAN+rVV10 relaxation, 4 runs (60 atoms): from 13 s (3×3×3 k-mesh, 2 steps) to 35 s (18 k-points, 15 steps) on 16 vCPUs (AMD EPYC), summing to 99 s.", "r²SCAN+rVV10 single point with band energies, 3 runs (60 atoms, 3×3×3 k-mesh): from 12 s (bands at 15 k-points) to 30 s (bands at 106 k-points) on 16 vCPUs (AMD EPYC), summing to 65 s.", "Together these used 53 vCPU-minutes."]}}